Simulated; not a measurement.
{"formula": "Cs2MnF6", "space_group": "Fm-3m", "property": "dielectric response", "method": {"name": "r²SCAN+U (U = 1.7 eV on Mn) finite displacements for the vibrations and the Born charges, by forces and Berry phases, and HSE06 perturbation theory for the electronic permittivity, at 0 K, in its magnetic order", "program": "dft", "known_error": "In our tests of this method on magnetic insulators in which HSE06 gave a value, most of them with a U, the electronic permittivity was typically 5% from the measured one (12 crystals, whose mean errors reached 10%), and the static one typically 7% (15, many measured at room temperature, whose mean errors reached 21%)."}, "notes": ["Perturbation theory here doesn't take r²SCAN with spin, so the electronic permittivity is HSE06's, on the same structure.", "The indices and the reflectance, at normal incidence, hold well below the gap and above the vibrations, and the polarisability is by Clausius and Mossotti's relation.", "Tensors have x along a and y in the plane of a and b, and a Born tensor is that of the atom at its site's listed position, with a row for each direction of the field.", "The listed frequencies are harmonic, at Γ and transverse, with each degenerate set given once. Stability away from Γ wasn't calculated.", "The remaining notes are on the crystal's structure and ground state.", "In our tests on five chlorides and bromides, the gap in r²SCAN with a U was up to 1.5 eV too narrow. We have tested no fluoride, whose gap may be several eV too narrow.", "r²SCAN+U can choose the wrong magnetic order, or give one to a crystal that really has none."], "caution": "The crystal's structure or ground state is in some doubt; see the notes after the results.", "values": {"static_permittivity": 5.0, "electronic_permittivity": 2.16, "ionic_permittivity": 2.84, "refractive_index": 1.47, "principal_refractive_indices": [1.468, 1.468, 1.468], "birefringence": 0.0, "reflectance_below_the_gap": 0.036, "electronic_polarisability_Å3_per_formula_unit": 11.9, "static_permittivity_tensor": [[5.0, 0, 0], [0, 5.0, 0], [0, 0, 5.0]], "electronic_permittivity_tensor": [[2.16, 0, 0], [0, 2.16, 0], [0, 0, 2.16]], "born_charges_e": [{"site": "Cs", "mean": 1.32}, {"site": "Mn", "mean": 3.14}, {"site": "F", "mean": -0.96, "tensor": [[-1.5, 0, 0], [0, -0.69, 0], [0, 0, -0.69]]}], "infrared_active_frequencies_cm-1": [88, 325, 614], "permittivity_that_each_adds": [2.43, 0.09, 0.32], "other_optical_frequencies_cm-1": [65, 85, 222, 292, 496, 585], "highest_polar_longitudinal_frequency_cm-1": 660}, "structure": {"cell": {"a": 8.945}, "sites": [["Cs", "8c", 0.25, 0.25, 0.25], ["Mn", "4a", 0, 0, 0], ["F", "24e", 0.203, 0, 0]], "relaxed_in": "r²SCAN+U (U = 1.7 eV on Mn)", "starting_structure": "a calculated one from the Materials Project"}, "measured": ["The measured highest infrared-active phonon that isn't an LO mode is 619 cm⁻¹, by infrared absorption, on a powder (Butucelba, thesis, 1971).", "A measured frequency includes anharmonicity, which a harmonic one leaves out, and a mode that the measurement doesn't see can lie higher."], "ground_state": {"method": "r²SCAN+U", "program": "dft", "energy_above_hull_meV_per_atom": 0, "magnetic_order": "ferromagnetic", "kind_of_order_is_decided_in_this_method": false}, "notes_on_the_results": {"notes": ["Of the 2.84 that the ions add to the mean permittivity, 2.43 comes from the vibration at 88 cm⁻¹ (kinetic energy 41% F, 39% Cs and 20% Mn) and 0.32 from that at 614 cm⁻¹ (53% F and 47% Mn). The polar vibrations' mean frequency, weighted by what each adds and taken over inverse squares, is 95 cm⁻¹.", "The lowest optical vibration's kinetic energy is 100% Cs, and the highest one's 53% F and 47% Mn.", "The structure's symmetry forbids piezoelectricity.", "For comparison, the crystal was relaxed again and calculated wholly in PBEsol, with a U of 3.9 eV on Mn. Its volume there is 1.2% smaller. Its gap on the k-mesh is then 3.43 eV. That gives a mean electronic permittivity of 2.30 and a static one of 5.90, with the lowest vibration at 60 cm⁻¹. That relaxation, and any run in PBEsol with phonons or Berry phases, count in this record's times, but not in its values.", "The remaining notes are on the crystal's structure and ground state.", "The magnetic order is undecided, since the lowest states are too close to rank with confidence.", "The gap depends on the order: in r²SCAN+U and on the same k-points, another state, with opposed spins and no net moment, has a gap that is 0.12 eV wider."]}, "run_times": {"this_property": ["r²SCAN+U finite-difference Γ-point phonons with their ground state (9 atoms, 4×4×4 k-mesh, spin-polarised): 19 s on 16 vCPUs (AMD EPYC).", "r²SCAN+U single point with Berry-phase polarisation, 6 runs (9 atoms, 4×4×4 k-mesh, spin-polarised): 8 to 15 s each on 4 vCPUs (AMD EPYC), summing to 72 s.", "HSE06 single point (9 atoms, 16 k-points, spin-polarised): 9 s on 16 vCPUs (AMD EPYC).", "HSE06 DFPT permittivity and Born charges with their ground state (9 atoms, 16 k-points, further k-points of its own for the field's response, spin-polarised): 76 s on 16 vCPUs (AMD EPYC).", "PBEsol+U single point, 2 runs (9 atoms, spin-polarised): 7 s (4×4×4 k-mesh) and 10 s (6×6×6 k-mesh) on 4 vCPUs (AMD EPYC).", "PBEsol+U relaxation (9 atoms, 4×4×4 k-mesh, spin-polarised, 5 steps): 12 s on 4 vCPUs (AMD EPYC).", "PBEsol+U single point with band energies, 3 runs (9 atoms, 6×6×6 k-mesh, spin-polarised): from 8 s (bands at 12 k-points) to 13 s (bands at 32 k-points) on 4 vCPUs, summing to 30 s.", "PBEsol+U DFPT Γ-point phonons, permittivity and Born charges with their ground state (9 atoms, 4×4×4 k-mesh, further k-points of its own for the field's response, spin-polarised): 53 s on 4 vCPUs (AMD EPYC).", "Together these used 40 vCPU-minutes."]}}